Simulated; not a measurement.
{"formula": "Sr2MnAmO6", "space_group": "Fm-3m", "property": "effective masses", "method": {"name": "r²SCAN+U without spin–orbit coupling or phonons, as the bare bands' conductivity masses, averaged over each edge's carriers at 300 K", "program": "The DFT code and BoltzTraP2 26.3.1", "known_error": "We have no test on magnets or on f bands, whose masses depend strongly on the functional and the U."}, "notes": ["The distance to the next band is the least at one k-point, among the states within 0.1 eV of the edge.", "The masses are averaged over magnetic domains.", "The moments are held in their order, which a real crystal may have lost at 300 K. Another order, even of nearly the same energy, can halve or double a heavy mass.", "These masses can depend strongly on the U, and with the same U two codes differed by a quarter in one of our tests. Real carriers in such a crystal may hop as small polarons, which are left out.", "In reality an actinide's 5f bands are much changed by spin–orbit coupling and by correlation, which are left out, so the figures for any edge that is made of them are only a rough guide.", "The remaining notes are on the crystal's structure and ground state.", "Nearly all the compounds of Am from which the hull is built are copies of like elements' compounds, so a missing competing phase is likelier than usual.", "A partly filled 5f shell has several states in r²SCAN, and a calculation can end in one that is up to 0.1 eV per atom above the lowest, with another gap and another ranking of the magnetic orders. In our tests against measurement, r²SCAN bound trivalent americium too weakly, by about 0.8 eV for each Am atom, and tetravalent by 0.4. So it can make americium divalent where it really isn't.", "The ground state's moments on americium are the spins alone, without the orbital moments that spin–orbit coupling brings. In trivalent americium, the usual kind, the orbital moment cancels the spin, so americium may really have no moment.", "r²SCAN puts the filled 5f levels of americium too high and the empty ones too low, so the real gap may be much wider than r²SCAN's, as it was by 1.5 to 2 eV in our tests of three dioxides.", "r²SCAN+U can choose the wrong magnetic order, or give one to a crystal that really has none."], "caution": "Some of these results are doubtful; see the notes after them.", "values": {"electron_mass_mₑ": 2.5, "electron_density_of_states_mass_mₑ": 5.9, "effective_density_of_conduction_states_at_300_K_per_cm3": 3.6e+20, "distance_to_the_next_conduction_band_of_its_spin_eV": 0.09, "hole_mass_mₑ": 0.44, "hole_density_of_states_mass_mₑ": 1.8, "effective_density_of_valence_states_at_300_K_per_cm3": 6.2e+19, "distance_to_the_next_valence_band_of_its_spin_eV": 0.5}, "structure": {"cell": {"a": 8.115}, "sites": [["Sr", "8c", 0.25, 0.25, 0.25], ["Mn", "4a", 0, 0, 0], ["Am", "4b", 0.5, 0.5, 0.5], ["O", "24e", 0.2342, 0, 0]], "relaxed_in": "r²SCAN+U (U = 1.7 eV on Mn)", "starting_structure": "a guess, made by putting other elements into another crystal's structure, with its cell estimated from like compounds, by learned potentials and a fit to DFT's volumes"}, "ground_state": {"method": "r²SCAN+U", "program": "dft", "energy_above_hull_meV_per_atom": 64, "magnetic_order": "antiferromagnetic"}, "notes_on_the_results": {"notes": ["The gap of these bands, 0.53 eV, is well under HSE06's, 2.18, so their edges may be other states than the real ones, or have other shapes.", "The real crystal may be a metal, without these band edges.", "The magnetic cell is twice as large as the crystal's primitive cell. That folds the bands, so the next band can be the same one, brought from another wavevector.", "The remaining notes are on the crystal's structure and ground state.", "Another structure of this formula, one built by analogy with a form of Sr₂CeMnO₆, in space group P2_1/c, lies 21 meV per atom below the crystal.", "In its magnetic order, a distortion strains the crystal by up to 1.0%, which is averaged out in the structure that is given."]}, "run_times": {"this_property": ["r²SCAN+U single point with band energies, 6 runs (20 atoms, 150 k-points, spin-polarised): from 34 s (bands at 30 k-points) to 1.9 min (bands at 320 k-points) on 16 vCPUs (Intel Xeon), summing to 7.4 min.", "BoltzTraP2, band interpolation and Boltzmann transport (20 atoms, 6 bands, 656 irreducible k-points): 12 s on 4 vCPUs (Intel Xeon).", "Together these used 2.0 vCPU-hours."]}}